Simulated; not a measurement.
{"property": "how strain changes a hop's barrier", "host": "bcc Nb", "formula": "Nb", "defect": "Pd on a site of Nb paired with a vacancy of Nb", "symbol": "Pd_Nb–v_Nb", "method": "Plane-wave PAW DFT, in a supercell of 128 sites with 4×4×4 k-points, Methfessel–Paxton smearing of 0.2 eV and the defect's own symmetry, at 0 K and without vibrations, dispersion or spin–orbit coupling. The starts are the lowest form and the highest saddle of the lowest path for long-range travel that a search with elastic bands had found in r²SCAN, without strain and with an older build. That path keeps the vacancy within 4.7 Å of the guest. PBEsol relaxed the atoms to 0.005 eV/Å without strain, and to 0.01 at each strain of the series. The saddle, to twice those forces, came from a minimum-mode search on 2×2×2 k-points that tested its curvature and order once but not its ends, and was mostly followed by relaxations across that mode and our own Newton steps along it. r²SCAN and RPBE each moved the atoms again, without strain. Each method has its own lattice and elastic constants, and its cutoff's middle is 390 eV in PBEsol, 450 eV in r²SCAN and 390 eV in RPBE. Each relaxed cell was searched for lower electronic states of that symmetry. A strained one starts from the unstrained structure and magnetic order, so another form may come lower under strain. Dipoles come from the stress less the perfect supercell's, averaged over the defect's own symmetry.", "known_error": "This kind missed its check against measurements. The main methods missed five measured migration volumes, all small and four of them in metals, by 93% of their mean size on average, and one in its sign. PBEsol came within 15% on average of ten activation volumes of diffusion in Cu, Ag, Au and Al, but those are mostly the vacancy's formation. Five interstitials' anisotropies at rest in bcc metals came within 4% on average, though four were measured only as one range. No compound or saddle's anisotropy was checked. The k-mesh suits the barrier and the migration volume, in which its error mostly cancels, but is coarse for each state's own relaxation volume and dipole. ", "definitions": "Strain and stress are positive in tension. The conventional cell's a lies along x and its b in the plane of x and y, and tensors are listed as xx, yy, zz, yz, xz and xy. The elastic dipole is minus the formation energy's slope in the strain, with the atoms' chemical potentials fixed. The relaxation volume is that energy's slope in the pressure, where 1 Å³ is 6.24 meV/GPa. It's the crystal's change of volume at a fixed number of sites. An atom's listed neighbours are only its nearest, and may leave out bonds that are over about a tenth longer. So these volumes and the series leave out the new site that a vacancy's atom may take elsewhere, which its formation volume and enthalpy would include. The barrier is the saddle's energy over the lowest form's, which needn't lie beside it, and leaves out the defect's formation. The migration dipole is the saddle's less the mean over the lowest form's orientations, and a positive migration volume means that pressure raises the barrier. Under biaxial strain the crystal is a film on the named plane with a free face, and under uniaxial stress a bar along the named direction with free sides, both by linear elasticity. Slopes are for the printed orientation under each equivalent plane or direction. The series takes at each sign the one that lowers the energy most, as if the defect could turn, and does so for the form and the saddle separately, so it gives the easiest copy of this hop, which needn't be enough for long-range travel. The barrier's slopes hold only while a strain splits the lowest form's orientations by less than kT.", "notes": ["PBEsol's C44 for niobium is about half the measured one.", "The test that the saddle is of first order didn't settle."], "host_crystal": {"space_group": "Im-3m", "a_b_c_Å": {"PBEsol": [3.271, 3.271, 3.271], "r²SCAN": [3.303, 3.303, 3.303], "RPBE": [3.329, 3.329, 3.329]}, "volume_per_atom_Å3": {"PBEsol": 17.51, "r²SCAN": 18.02, "RPBE": 18.45}, "bulk_modulus_GPa": {"PBEsol": 182, "r²SCAN": 175, "RPBE": 163}, "elastic_constants_in_PBEsol_GPa": {"C11": 265, "C12": 141, "C44": 15}}, "lowest_form": {"structure_in_PBEsol": {"point_group_within_0.04_Å": "4mm", "in_words": "One Pd has 8 Nb at 2.82 to 2.83 Å, and lies on a site of Nb, which in the perfect crystal has 8 neighbours at a mean 2.83 Å. A site of Nb, which in the perfect crystal has 8 neighbours at a mean 2.83 Å, is empty, with 8 Nb at 2.71 to 2.72 Å from its middle.", "nearest_atoms_Å": ["Pd -1.66 0.00 0.00", "Nb 0.10 1.57 -1.57", "Nb 0.10 1.57 1.57", "Nb 0.10 -1.57 -1.57", "Nb 0.10 -1.57 1.57", "Nb 3.24 1.57 -1.57", "Nb 3.24 1.57 1.57", "Nb 3.24 -1.57 -1.57", "Nb 3.24 -1.57 1.57", "Nb -3.24 -1.65 -1.65", "Nb -3.24 -1.65 1.65", "Nb -3.24 1.65 -1.65", "Nb -3.24 1.65 1.65"]}, "Bader_charges_and_volumes_in_PBEsol": "Pd -1.32 e and 20.5 Å³", "elastic_dipole_eV": {"PBEsol": [-11.3, -13.6, -13.6, 0.0, 0.0, 0.0], "r²SCAN": [-11.2, -13.2, -13.2, 0.0, 0.0, 0.0], "RPBE": [-10.0, -11.9, -11.9, 0.0, 0.0, 0.0]}, "relaxation_volume_Å3": {"PBEsol": -11.3, "r²SCAN": -11.5, "RPBE": -11.1}}, "saddle": {"structure_in_PBEsol": {"point_group_within_0.04_Å": "-3m", "in_words": "One Pd lies between the sites, with 6 Nb at 2.80 Å. A site of Nb, which in the perfect crystal has 8 neighbours at a mean 2.83 Å, is empty, with 1 Nb at 2.51 Å and 6 Nb at 2.74 to 2.89 Å from its middle. A second has the same distances. The host's other largest moves are Nb by 0.33 Å and Nb by 0.33 Å.", "nearest_atoms_Å": ["Pd 0.00 0.00 0.00", "Nb -2.27 -2.27 2.27", "Nb 2.27 2.27 -2.27", "Nb -2.34 -2.34 -0.88", "Nb 2.34 -0.88 -2.34", "Nb 2.34 2.34 0.88", "Nb 0.88 -2.34 2.34", "Nb -0.88 2.34 -2.34", "Nb -2.34 0.88 2.34", "Nb 2.55 -0.82 0.82", "Nb -2.55 0.82 -0.82", "Nb -0.82 2.55 0.82", "Nb -0.82 -0.82 -2.55", "Nb 0.82 0.82 2.55", "Nb 0.82 -2.55 -0.82"]}, "Bader_charges_and_volumes_in_PBEsol": "Pd -0.98 e and 22.2 Å³", "elastic_dipole_eV": {"PBEsol": [-11.7, -11.7, -11.7, 2.3, 2.3, -2.3], "r²SCAN": [-11.6, -11.6, -11.6, 3.0, 3.0, -3.0], "RPBE": [-10.0, -10.0, -10.0, 2.6, 2.6, -2.6]}, "relaxation_volume_Å3": {"PBEsol": -10.3, "r²SCAN": -10.6, "RPBE": -9.8}}, "hop": {"largest_moves_between_its_ends": "Pd by (1.7, 1.7, -1.7) Å", "barrier_eV": {"PBEsol": 1.12, "r²SCAN": 1.13, "RPBE": 1.04}, "migration_dipole_eV": {"PBEsol": [1.2, 1.2, 1.2, 2.3, 2.3, -2.3], "r²SCAN": [1.0, 1.0, 1.0, 3.0, 3.0, -3.0], "RPBE": [1.4, 1.4, 1.4, 2.6, 2.6, -2.6]}, "migration_volume_Å3": {"PBEsol": 1.0, "r²SCAN": 0.9, "RPBE": 1.3}, "slopes_of_the_barrier": {"meV_per_%_of_biaxial_strain": {"(1 1 0), (1 0 -1), (0 1 -1)": {"PBEsol": -64, "r²SCAN": -81, "RPBE": -71}, "(1 -1 0), (1 0 1), (0 1 1)": {"PBEsol": 53, "r²SCAN": 72, "RPBE": 57}}, "meV_per_%_of_strain_under_uniaxial_stress": {"[1 0 0], [0 1 0], [0 0 1]": {"PBEsol": -4, "r²SCAN": -3, "RPBE": -4}}}, "classical_rates_with_an_assumed_prefactor_of_1e13_per_s": {"at_400_°C": {"log10_of_hops_per_s": {"PBEsol": 4.6, "r²SCAN": 4.5, "RPBE": 5.2}, "factor_at_1_GPa_of_pressure": {"PBEsol": 0.9, "r²SCAN": 0.91, "RPBE": 0.87}, "range_of_the_methods_in_decades": 0.7}}}, "agreement_of_the_methods": "Each of the defect's volumes and slopes has 3 methods. Of the 5 that aren't close to zero, they agree on every sign, and their range is a median 20% of the largest size.", "series_in_PBEsol": {"hydrostatic_pressure": {"volume_change_%": [-1.5, 0.0, 1.5], "pressure_GPa": [2.82, 0.0, -2.65], "lowest_form": {"mean_distance_from_Pd_to_its_8_nearest_Nb_Å": [2.809, 2.825, 2.841], "mean_distance_from_an_empty_site_of_Nb_to_its_neighbours_Å": [2.697, 2.717, 2.737]}, "saddle": {"mean_distance_from_Pd_to_its_6_nearest_Nb_Å": [2.782, 2.798, 2.815], "mean_distance_from_an_empty_site_of_Nb_to_its_neighbours_less_any_that_has_left_its_site_Å": [2.754, 2.773, 2.792]}, "barrier_eV": [1.14, 1.123, 1.105]}, "biaxial_strain_on_(1 1 0)_unless_another_is_named": {"strain_%": [-2.0, -1.0, 0.0, 1.0, 2.0], "stress_GPa": [-2.98, -1.47, 0.0, 1.09, 1.8], "volume_change_per_unit_strain": 0.49, "lowest_form": {"plane": ["(1 1 0)", "(1 1 0)", null, "(0 1 -1)", "(0 1 -1)"], "mean_distance_from_Pd_to_its_8_nearest_Nb_Å": [2.812, 2.819, 2.825, 2.83, 2.835], "mean_distance_from_an_empty_site_of_Nb_to_its_neighbours_Å": [2.7, 2.709, 2.717, 2.723, 2.729]}, "saddle": {"plane": ["(1 -1 0)", "(1 -1 0)", null, "(1 1 0)", "(1 1 0)"], "mean_distance_from_Pd_to_its_6_nearest_Nb_Å": [2.796, 2.798, 2.798, 2.807, 2.81], "mean_distance_from_an_empty_site_of_Nb_to_its_neighbours_less_any_that_has_left_its_site_Å": [2.762, 2.768, 2.773, 2.78, 2.786]}, "barrier_eV": [1.02, 1.07, 1.123, 1.073, 1.046]}, "uniaxial_stress_along_[1 0 0]_unless_another_is_named": {"strain_%": [-1.0, 0.0, 1.0], "stress_GPa": [-1.64, 0.0, 1.69], "volume_change_per_unit_strain": 0.3, "lowest_form": {"direction": ["[0 1 0]", null, "[1 0 0]"], "mean_distance_from_Pd_to_its_8_nearest_Nb_Å": [2.822, 2.825, 2.828], "mean_distance_from_an_empty_site_of_Nb_to_its_neighbours_Å": [2.713, 2.717, 2.721]}, "saddle": {"mean_distance_from_Pd_to_its_6_nearest_Nb_Å": [2.795, 2.798, 2.802], "mean_distance_from_an_empty_site_of_Nb_to_its_neighbours_less_any_that_has_left_its_site_Å": [2.769, 2.773, 2.777]}, "barrier_eV": [1.124, 1.123, 1.126]}}, "run_times": ["PBEsol relaxation and search for lower states of the perfect supercell, in the DFT code (128 atoms): 72 s on 32 vCPUs (AMD EPYC).", "PBEsol relaxation and search for lower states, in the DFT code (127 atoms): 321 s on 32 vCPUs (Intel Xeon).", "PBEsol relaxations and searches for lower states under strain of the perfect supercell, in the DFT code, 6 runs (128 atoms): 153 to 750 s each on 32 vCPUs (AMD EPYC, AMD EPYC 9755, Intel Xeon).", "PBEsol relaxations and searches for lower states under strain, in the DFT code, 3 runs (127 atoms): 505 to 2,775 s each on 32 vCPUs (AMD EPYC, Intel Xeon).", "PBEsol saddle search, in the DFT code (127 atoms): 2,187 s on 32 vCPUs (AMD EPYC).", "PBEsol saddle search and search for lower states, in the DFT code (127 atoms): 332 s on 32 vCPUs (AMD EPYC).", "PBEsol saddle searches and searches for lower states under strain, in the DFT code, 3 runs (127 atoms): 794 to 1,549 s each on 32 vCPUs (AMD EPYC).", "r²SCAN relaxation and search for lower states of the perfect supercell, in the DFT code (128 atoms): 108 s on 32 vCPUs (Intel Xeon).", "r²SCAN relaxation and search for lower states, in the DFT code (127 atoms): 469 s on 32 vCPUs (AMD EPYC).", "r²SCAN saddle search and search for lower states, in the DFT code (127 atoms): 957 s on 32 vCPUs (Intel Xeon).", "RPBE relaxation and search for lower states of the perfect supercell, in the DFT code (128 atoms): 79 s on 32 vCPUs (AMD EPYC).", "RPBE relaxation and search for lower states, in the DFT code (127 atoms): 308 s on 32 vCPUs (AMD EPYC).", "RPBE saddle search and search for lower states, in the DFT code (127 atoms): 429 s on 32 vCPUs (Intel Xeon)."]}